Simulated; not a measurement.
{"formula": "Y4IrAu3", "space_group": "P4/mmm", "property": "relaxed structure and formation energy", "method": {"name": "r²SCAN", "program": "our DFT code", "known_error": "On alloys and other crystals with few anions or none in our tests, it missed measured formation enthalpies by 0.05 eV per atom and volumes by 1.5% on average. Its competing phases and elements may have used any of our builds. Put on one zero, their energies agreed within 0.13 meV per atom in nine of ten, but about one magnetic run in fifty ended in another state."}, "notes": ["A learned potential took the relaxation's first steps, and DFT finished it. No distortion of lower symmetry was looked for, except any that an order of spins or orbitals brings, so the crystal may be unstable against one.", "The values with spin–orbit coupling rest on a further run, with no atom moved. All the others leave it out. In our tests on six compounds, our DFT code and VASP differed by 0.01 eV per atom on average in the coupling's effect on the formation energy.", "The hull is built from a list of measured and predicted phases of these elements, in the same method. Most of those were relaxed by a learned potential and then loosely by DFT, which in a few left the potential's cell as it was.", "In our tests the cohesive energies of 22 transition metals missed by 0.4 eV per atom on average, and a compound carries its elements' errors in proportion.", "The states at the Fermi level are averaged over about 0.1 eV.", "A label such as Y1 counts that element's sites, in the structure's order.", "The formation energy is relative to hcp Y (ferromagnetic in r²SCAN, unlike the real metal; the moments lower that metal by about 40 meV per Y atom), fcc Ir and fcc Au.", "Our list of phases has no other structure of this formula, so none was compared."], "structure": {"cell": {"a": 3.524, "c": 14.332}, "sites": [["Y", "2g", 0, 0, 0.1153], ["Y", "2g", 0, 0, 0.3721], ["Ir", "1c", 0.5, 0.5, 0], ["Au", "1d", 0.5, 0.5, 0.5], ["Au", "2h", 0.5, 0.5, 0.2467]], "relaxed_in": "r²SCAN", "before_relaxation": {"source": "a calculated one from the Alexandria database", "space_group": "P4/mmm", "cell": {"a": 3.555, "c": 14.363}, "sites": [["Y", "2g", 0, 0, 0.1143], ["Y", "2g", 0, 0, 0.3709], ["Ir", "1c", 0.5, 0.5, 0], ["Au", "1d", 0.5, 0.5, 0.5], ["Au", "2h", 0.5, 0.5, 0.2472]]}}, "values": {"formation_energy_eV_per_atom": -0.901, "energy_above_hull_meV_per_atom": 34, "cohesive_energy_eV_per_atom": 5.14, "band_gap_eV": 0.0, "states_at_fermi_level_per_eV_per_atom": 0.59, "unenhanced_sommerfeld_coefficient_mJ_per_K2_per_mol_of_atoms": 1.39, "density_g_per_cm3": 10.63, "volume_Å3_per_atom": 22.25, "magnetic_order": "none", "formation_energy_with_spin_orbit_eV_per_atom": -0.916, "band_gap_with_spin_orbit_eV": 0.0, "states_at_fermi_level_with_spin_orbit_per_eV_per_atom": 0.58, "dimensions_of_bonding": 3, "is_polar": false, "nearest_neighbours_Å": {"Y–Ir": 2.99, "Y–Au": 3.07}, "neighbours": {"Y1": "4 Ir at 2.99 Å, 4 Au at 3.12 Å and 6 Y (1 at 3.30, 4 at 3.52 and 1 at 3.68 Å)", "Y2": "8 Au (4 at 3.07 and 4 at 3.09 Å) and 6 Y (4 at 3.52, 1 at 3.67 and 1 at 3.68 Å)", "Ir": "8 Y at 2.99 Å, 4 Ir at 3.52 Å and 2 Au at 3.54 Å", "Au1": "8 Y at 3.09 Å and 4 Au at 3.52 Å", "Au2": "8 Y (4 at 3.07 and 4 at 3.12 Å), 4 Au at 3.52 Å and 1 Ir at 3.54 Å"}, "lowest_mixture_of_other_formulas": [{"formula": "YAu", "space_group": "Cmcm", "share_of_atoms": 0.667, "formation_energy_eV_per_atom": -0.957, "structure_is_from": "the Materials Project"}, {"formula": "Y4Ir3Au", "space_group": "P4/mmm", "share_of_atoms": 0.333, "formation_energy_eV_per_atom": -0.891, "structure_is_by_analogy": true}], "energy_above_that_mixture_meV_per_atom": 34}, "notes_on_the_results": {"notes": ["No lower state came from starting with parallel or opposed spins."]}, "run_times": {"relaxation_and_ground_state": ["The learned potential PET-MAD, first guess at the structure, which DFT may not use (8 atoms): 15 s on 4 vCPUs (AMD EPYC).", "Our DFT code, r²SCAN single point, 11 runs: from 8 s (8 atoms, 196 k-points, light settings) to 39 s (16 atoms, 98 k-points, spin-polarised, light settings) on 4 vCPUs (AMD EPYC), summing to 3.4 min.", "Our DFT code, r²SCAN single point (16 atoms, 128 k-points, spin-polarised, light settings): 19 s on 16 vCPUs (AMD EPYC).", "Our DFT code, r²SCAN relaxation (8 atoms, 256 k-points, 5 steps): 21 s on 4 vCPUs (AMD EPYC).", "Our DFT code, r²SCAN relaxation (8 atoms, 484 k-points, 4 steps): 10 s on 16 vCPUs (AMD EPYC).", "Our DFT code, r²SCAN single point with band energies (8 atoms, 256 k-points, bands at 141 k-points): 7 s on 16 vCPUs (AMD EPYC).", "Our DFT code, r²SCAN single point with density of states (8 atoms, 98 k-points, 784-point k-mesh for the density of states): 18 s on 4 vCPUs (AMD EPYC).", "Our DFT code, r²SCAN+SOC single point with density of states (8 atoms, 98 k-points, 784-point k-mesh for the density of states): 15 s on 16 vCPUs (AMD EPYC).", "Together these used 31 vCPU-minutes."]}}